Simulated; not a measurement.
{"formula": "CdZn3O4", "space_group": "P3m1", "property": "Bader charges", "method": {"name": "r²SCAN, with Bader's analysis of the density", "program": "our DFT code", "known_error": "In our tests on over 100 crystals, our DFT code's and VASP's mean charges of an element differed by 0.01 e in the median, and by about 0.3 e at most, in perchlorates, where our DFT code's match a calculation with all the electrons."}, "notes": ["Sites are numbered by element in the order of the structure's list, and are given only where an element's atoms differ by 0.05 e or more.", "A Bader charge is not an oxidation state: in a salt it's usually smaller, and in an alloy it also counts how the atoms share the space.", "Our own script averages the atoms' charges, and gives any maximum of the density on a bond between two like atoms of a non-metal or metalloid to those atoms.", "The remaining notes are on the crystal's structure and ground state.", "The gap of an oxide of Zn, Cd, In or tetravalent Sn in r²SCAN is often half the real one."], "caution": "The crystal's structure or ground state is in some doubt; see the notes after the results.", "values": {"mean_charges_e": {"Cd": 1.18, "Zn": 1.28, "O": -1.26}, "charges_of_unlike_sites_e": {"O1": -1.25, "O2": -1.28, "O3": -1.28, "O4": -1.22}, "mean_basin_volumes_Å3": {"Cd": 16.1, "Zn": 10.8, "O": 13.5}}, "structure": {"cell": {"a": 3.299, "c": 10.877}, "sites": [["Cd", "1a", 0, 0, 0], ["Zn", "1a", 0, 0, 0.4951], ["Zn", "1b", "1/3", "2/3", 0.2587], ["Zn", "1b", "1/3", "2/3", 0.7311], ["O", "1a", 0, 0, 0.2029], ["O", "1a", 0, 0, 0.6755], ["O", "1b", "1/3", "2/3", 0.4393], ["O", "1b", "1/3", "2/3", 0.9098]], "relaxed_in": "r²SCAN", "starting_structure": "a calculated one from the Materials Project"}, "ground_state": {"method": "r²SCAN", "program": "our DFT code", "energy_above_hull_meV_per_atom": 56, "magnetic_order": "none"}, "notes_on_the_results": {"notes": ["The remaining notes are on the crystal's structure and ground state.", "Another structure of this formula, one from Alexandria in space group Pmn2_1, lies 31 meV per atom below the crystal."]}, "run_times": {"this_property": ["Our DFT code, r²SCAN single point with Bader charges (8 atoms, 484 k-points): 14 s on 4 vCPUs (AMD EPYC)."]}}